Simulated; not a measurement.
{"formula": "Tl5InO4", "space_group": "C2/m", "property": "effective masses", "method": {"name": "r²SCAN+rVV10 without spin–orbit coupling or phonons, as the bare bands' conductivity masses, averaged over each edge's carriers at 300 K", "program": "The DFT code and BoltzTraP2 26.3.1", "known_error": "In our tests against HSE06 with spin–orbit coupling, r²SCAN's mean masses were 8% off for the electrons of 12 semiconductors and 13% off for the holes of nine, which were mostly too light."}, "notes": ["The layers lie in the bc plane.", "A carrier's mass is the harmonic mean over directions.", "The distance to the next band is the least at one k-point, among the states within 0.1 eV of the edge.", "Spin–orbit coupling on its heavy atoms can change the masses markedly.", "Coordinates of k are in the reciprocal axes of the conventional cell.", "The remaining notes are on the crystal's structure and ground state.", "The gap of an oxide of Zn, Cd, In or tetravalent Sn in r²SCAN+rVV10 is often half the real one."], "caution": "Some of these results are doubtful; see the notes after them.", "structure": {"cell": {"a": 16.107, "b": 3.368, "c": 7.508, "beta": 102.33}, "sites": [["Tl", "2a", 0, 0, 0], ["Tl", "4i", 0.3363, 0, 0.2], ["Tl", "4i", 0.3458, 0, 0.6762], ["In", "2c", 0, 0, 0.5], ["O", "4i", 0.1382, 0, 0.5484], ["O", "4i", 0.4948, 0, 0.3041]], "relaxed_in": "r²SCAN+rVV10", "starting_structure": "a calculated one from the Alexandria database"}, "values": {"electron_mass_mₑ": 0.33, "electron_masses_by_direction_mₑ": {"at 26° from [101]": 0.23, "along b": 0.37, "at 14° from [10−1]": 0.49}, "electron_mass_within_layers_mₑ": 0.35, "electron_density_of_states_mass_mₑ": 0.43, "effective_density_of_conduction_states_at_300_K_per_cm3": 7e+18, "conduction_bottom_at": "zone-boundary point k = (1, 0, 0)", "distance_to_the_next_conduction_band_eV": 0.93, "hole_mass_mₑ": 0.58, "hole_masses_by_direction_mₑ": {"along b": 0.3, "at 4° from c": 0.59, "at 4° from the normal to the bc plane": 7.1}, "hole_mass_within_layers_mₑ": 0.4, "hole_density_of_states_mass_mₑ": 2.0, "effective_density_of_valence_states_at_300_K_per_cm3": 7.3e+19, "valence_top_at": "near k = (0.19, 0.46, −0.47)", "distance_to_the_next_valence_band_eV": 0.01}, "ground_state": {"method": "r²SCAN+rVV10", "program": "dft", "energy_above_hull_meV_per_atom": 22, "magnetic_order": "none"}, "notes_on_the_results": {"notes": ["A check of the slopes at some points suggests that the interpolation makes the holes about 7% too light."]}, "run_times": {"this_property": ["r²SCAN+rVV10 single point with band energies, 5 runs (10 atoms, 135 k-points): from 9 s (bands at 265 k-points) to 18 s (bands at 282 k-points) on 16 vCPUs (Intel Xeon), summing to 72 s.", "r²SCAN+rVV10 single point with band energies (10 atoms, 135 k-points, bands at 1 k-point): 15 s on 4 vCPUs (Intel Xeon).", "BoltzTraP2, band interpolation and Boltzmann transport (10 atoms, 3 bands, 589 irreducible k-points): 6 s on 4 vCPUs (AMD EPYC).", "Together these used 21 vCPU-minutes."]}}